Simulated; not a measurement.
{"formula": "CaLaZn4", "space_group": "Immm", "property": "plasma frequency and Fermi velocity", "method": {"name": "r²SCAN", "program": "The DFT code and BoltzTraP2 26.3.1", "known_error": "In our tests on 28 metals, its plasma frequencies missed the measured ones by 13% in the median and were mostly too high, most of all in the magnets Fe and FeSn, at 1.7 and 2.6 times the measured."}, "notes": ["BoltzTraP2 interpolated the bands from 231 irreducible k-points. The sums over the Fermi surface are at 300 K, without spin–orbit coupling. The plasma frequency is Drude's, unscreened. All electrons are taken to have one mean free path λ, which isn't calculated. Correlations that make electrons heavier are left out."], "caution": "The crystal's structure or ground state is in some doubt; see the notes after the results.", "values": {"plasma_frequency_eV": 3.81, "rms_fermi_velocity_1e5_m_per_s": 4.16, "resistivity_times_mean_free_path_1e-16_ohm_m2": 16.0, "lowest_plasma_frequency_eV": 3.27, "highest_plasma_frequency_eV": 4.23, "resistivity_times_mean_free_path_along_best_axis_1e-16_ohm_m2": 14.1, "resistivity_times_mean_free_path_along_worst_axis_1e-16_ohm_m2": 17.9}, "structure": {"cell": {"a": 4.541, "b": 7.67, "c": 7.682}, "sites": [["Ca", "2a", 0, 0, 0], ["La", "2d", 0.5, 0, 0.5], ["Zn", "8l", 0, 0.2459, 0.3334]], "relaxed_in": "r²SCAN", "starting_structure": "a calculated one from the Alexandria database"}, "ground_state": {"method": "r²SCAN", "program": "dft", "energy_above_hull_meV_per_atom": 15, "magnetic_order": "none"}, "notes_on_the_results": {"notes": ["The plasma frequency is 4.23 eV along a, 3.85 along c and 3.27 along b, with a root mean square of 3.81. On their own k-mesh, these sums have 0.71 states per eV and atom at the Fermi level.", "The resistivity times λ is 14.1 × 10⁻¹⁶ Ω m² along a, 16.6 along c and 17.9 along b, with a harmonic mean of 16.0.", "The remaining notes are on the crystal's structure and ground state.", "Another structure of this formula, one from OQMD in space group Imm2, lies 15 meV per atom below the crystal."]}, "run_times": {"this_property": ["r²SCAN single point with band energies, 2 runs (6 atoms, 320 k-points): 15 s (bands at 110 k-points) and 24 s (bands at 231 k-points) on 4 vCPUs (AMD EPYC).", "r²SCAN single point with band energies (6 atoms, 320 k-points, bands at 320 k-points): 11 s on 16 vCPUs (AMD EPYC).", "BoltzTraP2, band interpolation and Boltzmann transport, 2 runs (6 atoms, 5 bands): 5 s (110 irreducible k-points) and 5 s (231 irreducible k-points) on 4 vCPUs (AMD EPYC).", "Together these used 6.2 vCPU-minutes."]}}